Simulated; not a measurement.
{"formula": "ScZr3Sb2", "space_group": "I4mm", "property": "lattice thermal conductivity", "of": {"temperature_K": 600}, "method": {"name": "the phonons' Boltzmann equation with three-phonon, four-phonon and isotope scattering but none by electrons, and wave-like tunnelling between branches, on forces from r²SCAN", "program": "The DFT code, phono3py 4.13 and FourPhonon 1.3, with our own scripts for the force constants", "known_error": "In our test on six metals, against the lattice's part in published calculations that have the electrons' scattering, three came within 15% and three were about 2 to 4 times too high, and four carbides and nitrides that we checked for their high values were 4 to 9 times too high."}, "notes": ["The crystal is taken as perfectly ordered, and any mixing of its elements on one kind of site, as in a solid solution, would usually lower the conductivity, and greatly if their masses differ widely.", "The conductivity is a mean over directions, for the perfect lattice as it is at 0 K, whether or not that survives to this temperature.", "The force constants were fitted to the forces in 156 randomly displaced supercells, without the long-range forces of Born charges, which need a gap.", "In r²SCAN the crystal has no gap, or one of under 0.1 eV. Heat that electrons carry, which is most of a good metal's, is left out, and so is their scattering of phonons. In our test, InAs, InSb and black phosphorus, whose calculated gaps are under 0.1 eV, came within 13% of their measured conductivities. Cu, TiC and θ-TaN came within 15% of the lattice's part in published calculations that have that scattering, but W was 4 times as high. Al was about 2 to 3.5 times as high as published even without it.", "The strongest bonds set the cubic forces' share, which says little of a loosely held atom.", "The carriers' medians are weighted by the heat that each mode carries, and that of the free path needn't be the product of the other two. These medians follow whichever modes still carry the heat, so more scattering can raise them.", "The carriers' speed along a direction is only its part that way, and the figures that name no direction are of the mean.", "Branches are counted from the lowest at each wavevector.", "The phonons' mesh has 2,250 wavevectors, and a listed mode's share of the heat is that of all its equivalent wavevectors together. The modes nearest Γ also stand for the longer waves that the mesh misses, so their shares, and those of the lowest frequencies, depend on the mesh.", "Tunnelling between branches is in the conductivity, and is left out of the shares of the heat and of the medians. Tunnelling isn't calculated again for any figure in grains, with one isotope or without four-phonon scattering.", "The grains' walls are taken to scatter every phonon.", "The heat capacity and the diffusivity too are the vibrations' alone.", "The supercells' electrons are smeared by 0.2 eV, which weakens any anomaly that comes from the Fermi surface.", "Wavevectors q are in the reciprocal axes of the conventional cell.", "The values leave out spin–orbit coupling."], "structure": {"cell": {"a": 4.142, "c": 15.956}, "sites": [["Sc", "2a", 0, 0, 0], ["Zr", "2a", 0, 0, 0.3523], ["Zr", "4b", 0, 0.5, 0.1775], ["Sb", "2a", 0, 0, 0.5372], ["Sb", "2a", 0, 0, 0.8166]], "relaxed_in": "r²SCAN", "starting_structure": "a calculated one, made by putting other elements into a structure from the Materials Project or the Crystallography Open Database and relaxing it with the learned potential PET-OMat"}, "values": {"conductivity_W_per_m_K": 5.1, "conductivity_by_axis_W_per_m_K": {"a": 6.3, "b": 6.3, "c": 2.6}, "isotopically_pure_conductivity_W_per_m_K": 5.1, "conductivity_in_100_nm_grains_W_per_m_K": 4.0, "lattice_thermal_diffusivity_mm2_per_s": 2.8, "isochoric_heat_capacity_MJ_per_m3_K": 1.79, "heat_carriers": {"median_free_path_nm": 13, "median_speed_km_per_s": 2.5, "median_lifetime_ps": 4.8, "percent_of_heat_capacity_that_carries_half_the_heat": 4.5}, "heat_carriers_along_the_best_direction": {"median_speed_km_per_s": 1.8, "median_lifetime_ps": 4.3, "percent_of_heat_capacity_that_carries_half_the_heat": 3.9}, "heat_carriers_along_the_worst_direction": {"median_speed_km_per_s": 2.3, "median_lifetime_ps": 19, "percent_of_heat_capacity_that_carries_half_the_heat": 0.15}, "frequency_below_which_heat_is_carried_cm-1": {"50%": 71, "90%": 160}, "percent_of_heat_by_frequency_cm-1": {"0 to 20": 6, "20 to 40": 15, "40 to 60": 20, "60 to 80": 14, "80 to 100": 13, "100 to 120": 10, "120 to 140": 8, "140 to 160": 3, "160 to 180": 4, "180 to 200": 3, "over 200": 3}, "percent_of_heat_by_branch": {"1": 26, "2": 17, "3": 22, "4": 6, "5": 7, "6": 4, "7 to 18": 18}, "modes_that_carry_the_most_heat": [{"branch": 3, "at": "q = (1/15, 0, 1/5)", "equivalent_wavevectors": 8, "frequency_cm-1": 31, "speed_km_per_s": 4.5, "lifetime_ps": 36, "percent_of_heat": 2.7}, {"branch": 3, "at": "q = (0, 0, 1/5)", "equivalent_wavevectors": 2, "frequency_cm-1": 22, "speed_km_per_s": 5.1, "lifetime_ps": 85, "percent_of_heat": 1.8}, {"branch": 3, "at": "q = (1/15, 0, 0)", "equivalent_wavevectors": 4, "frequency_cm-1": 24, "speed_km_per_s": 4.3, "lifetime_ps": 40, "percent_of_heat": 1.7}, {"branch": 1, "at": "q = (1/15, 0, 0)", "equivalent_wavevectors": 4, "frequency_cm-1": 13, "speed_km_per_s": 2.6, "lifetime_ps": 92, "percent_of_heat": 1.4}, {"branch": 3, "at": "q = (1/15, 0, 2/5)", "equivalent_wavevectors": 8, "frequency_cm-1": 47, "speed_km_per_s": 4.4, "lifetime_ps": 24, "percent_of_heat": 1.3}, {"branch": 3, "at": "q = (1/15, 1/15, 1/5)", "equivalent_wavevectors": 8, "frequency_cm-1": 43, "speed_km_per_s": 4.8, "lifetime_ps": 16, "percent_of_heat": 1.2}, {"branch": 2, "at": "q = (0, 0, 1/5)", "equivalent_wavevectors": 2, "frequency_cm-1": 10, "speed_km_per_s": 2.4, "lifetime_ps": 230, "percent_of_heat": 1.1}, {"branch": 1, "at": "q = (0, 0, 1/5)", "equivalent_wavevectors": 2, "frequency_cm-1": 10, "speed_km_per_s": 2.4, "lifetime_ps": 230, "percent_of_heat": 1.1}], "heat_capacity_weighted_anharmonic_linewidth_percent_of_frequency": 1.5, "cubic_forces_at_classical_thermal_displacements_percent_of_harmonic": 19, "four_phonon_percent_of_heat_carrying_phonons_scattering": 10, "tunnelling_percent_of_conductivity": 4}, "ground_state": {"method": "r²SCAN", "program": "dft", "energy_above_hull_meV_per_atom": 3, "magnetic_order": "none"}, "notes_on_the_results": {"notes": ["The conductivity would be 15% higher without four-phonon scattering, and 1% lower in the relaxation-time approximation.", "Our own correction for the longest sound waves, which phono3py's mesh samples poorly, gives 5% of the conductivity.", "A separate calculation of its harmonic spectrum, by frozen waves, found no imaginary mode at its own wavevectors."]}, "run_times": {"this_property": ["Drawing of randomly displaced supercells: 1 s on 4 vCPUs (AMD EPYC).", "r²SCAN single point, 156 runs: from 11 s (18 atoms, 45 k-points) to 84 s (24 atoms, 50 k-points) on 16 vCPUs (Intel Xeon), summing to 72 min.", "r²SCAN single point, 4 runs (18 atoms, 36 k-points): 26 to 28 s each on 4 vCPUs (Intel Xeon), summing to 1.8 min.", "phono3py and FourPhonon, phonon Boltzmann transport with three-phonon scattering and randomly sampled four-phonon processes, after a fit of force constants to given forces (6 atoms, 2,250 three-phonon q-points): 2.9 min on 16 vCPUs (AMD EPYC).", "Together these used 20 vCPU-hours."]}}